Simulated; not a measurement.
{"formula": "Cs2CaI3Br", "space_group": "Immm", "property": "band gap", "method": {"name": "HSE06, without phonons or spin–orbit coupling, but for the values that name the coupling", "program": "dft"}, "notes": ["The change that spin–orbit coupling makes to the gap is from HSE06 made self-consistent with it.", "Coordinates of k are in the reciprocal axes of the conventional cell."], "structure": {"cell": {"a": 5.637, "b": 6.036, "c": 19.187}, "sites": [["Cs", "4i", 0, 0, 0.3601], ["Ca", "2a", 0, 0, 0], ["I", "2d", 0.5, 0, 0.5], ["I", "4i", 0, 0, 0.1629], ["Br", "2b", 0, 0.5, 0.5]], "relaxed_in": "r²SCAN+rVV10", "starting_structure": "a calculated one from the Alexandria database"}, "values": {"band_gap_eV": 5.08, "gap_type": "indirect", "valence_top_at": "zone-boundary point k = (0.5, 0.5, 0)", "conduction_bottom_at": "Γ", "least_direct_gap_eV": 5.16, "least_direct_gap_at": "Γ", "band_gap_with_spin_orbit_eV": 4.83, "gap_type_with_spin_orbit": "direct, or nearly so", "least_direct_gap_with_spin_orbit_eV": 4.83}, "ground_state": {"method": "r²SCAN+rVV10", "program": "dft", "energy_above_hull_meV_per_atom": 19, "band_gap_eV": 4.5, "band_gap_with_spin_orbit_eV": 4.28, "magnetic_order": "none"}, "notes_on_the_results": {"on_the_method": {"known_error": "In our tests on ten ionic halides to which it gave 4 to 6 eV, HSE06 was 1.1 to 2.6 eV narrower than the measured band gap."}}, "run_times": {"this_property": ["HSE06 single point with band energies, 2 runs (7 atoms, 15 k-points): 10 s (bands at 1 k-point) and 16 s (bands at 7 k-points) on 16 vCPUs (Intel Xeon).", "HSE06+SOC single point with band energies (7 atoms, 15 k-points, bands at 1 k-point): 55 s on 16 vCPUs (Intel Xeon).", "Together these used 22 vCPU-minutes."]}}